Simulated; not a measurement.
{"formula": "RbZn(HSeO3)2Cl", "space_group": "P2/c", "property": "point defect", "of": {"defect": "F on O's site", "site": ["O", "4g", 0.0326, 0.2155, 0.926]}, "method": {"name": "HSE06 supercell at one k-point, with the atoms held where r²SCAN left them after a search in PBEsol, and corrected for its size", "program": "VASP 6.6.1, with our DFT code for the band gap and the permittivities, and pydefect 0.10.1 for the correction"}, "notes": ["Only the nearest neighbours are listed, so longer bonds may be left out.", "The remaining notes are on the crystal's structure and ground state.", "The gap in r²SCAN is typically 20 to 30% too narrow, by our tests."], "caution": "Some of these results are doubtful; see the notes after them.", "structure": {"cell": {"a": 6.426, "b": 6.157, "c": 10.733, "beta": 103.28}, "sites": [["Rb", "2e", 0, 0.1628, 0.25], ["Zn", "2f", 0.5, 0.5605, 0.25], ["H", "4g", 0.0687, 0.341, 0.589], ["Se", "4g", 0.2954, 0.311, 0.9886], ["Cl", "2f", 0.5, 0.9338, 0.25], ["O", "4g", 0.0326, 0.2155, 0.926], ["O", "4g", 0.2463, 0.4523, 0.1157], ["O", "4g", 0.3135, 0.491, 0.3835]], "relaxed_in": "r²SCAN", "starting_structure": "a measured one from the Crystallography Open Database"}, "values": {"host_band_gap_eV": 5.9, "stable_charges": [1, 0, -1], "transition_levels": [{"charges": "+1/0", "above_valence_band_eV": 2.68, "below_conduction_band_eV": 3.22}, {"charges": "0/-1", "above_valence_band_eV": 3.41, "below_conduction_band_eV": 2.5}]}, "ground_state": {"method": "r²SCAN", "program": "our DFT code", "energy_above_hull_meV_per_atom": 0, "magnetic_order": "none"}, "notes_on_the_results": {"notes": ["Charges from +1 to −1 were calculated, in a supercell of 104 atoms whose images lie 12.3 Å apart. There, at one mean-value k-point, away from Γ, VASP relaxed 13 defect structures with PBEsol, and then, with r²SCAN, the best at each charge that the defect held. A relaxation stops, often at its first step in the second functional, once it is predicted to gain under 4 meV more in the first or 8 meV in the second, and that gain is counted. One that runs out of steps may have up to 50 meV left. The size correction (after Kumagai and Oba) uses a static permittivity of 4.5 to 8.0 by axis. Of three sites it is on the one that is lowest at a charge of +1, by 0.17 and 0.28 eV in PBEsol. Its other charges were started only there, and on another site its levels may differ.", "VASP then ran HSE06 on three of the defect's structures and on the perfect cell, with the atoms held. Those are the states that were stable in r²SCAN or might become so, and the hybrid hasn't tested any other charge. The valence-band top is the perfect cell's highest level, moved by r²SCAN's step from its k-point to the true top, and the gap of 5.9 eV is HSE06's by our DFT code.", "As the Fermi level rises through the gap, the defect's charge goes from +1 to 0, then −1. (+1/0) lies 2.68 eV above the valence-band top and 3.22 eV below the conduction-band bottom. (0/−1) lies 3.41 eV above the valence-band top and 2.50 eV below the conduction-band bottom.", "Counting from the valence-band top, the study from r²SCAN's energies, in the same gap, has (+1/0) at 2.56 eV; (0/−1) at 3.32 eV.", "At a charge of +1, it has 1 H at 1.37 Å and 1 Se at 2.04 Å, where O had 1 H at 1.00 Å and 1 Se at 1.77 Å. At a charge of 0, with one unpaired electron and 59% of the atoms' spin on one Se, it has 1 H at 1.01 Å, where O had 1 H at 1.00 Å, and lies 1.2 Å off the site, and one H atom has moved 0.8 Å off its site. At a charge of −1, it has 1 H at 1.01 Å, where O had 1 H at 1.00 Å, and lies 1.4 Å off the site, and one H atom has moved 0.9 Å off its site.", "HSE06 often makes so wide a gap too narrow, by a few tenths of an eV or, in the widest, by over 2 eV, so levels may lie further from one edge or both than is given, and one just inside the true gap may be missed."], "on_the_method": {"known_error": "Twenty donors' levels were 0.13 eV from measured ones on average, but the eight deeper than 0.1 eV were 0.3 off and the worst 1.2."}}, "run_times": {"this_property": ["Our DFT code, r²SCAN single point (26 atoms, 24 k-points): 14 s on 4 vCPUs (Intel Xeon).", "Our DFT code, HSE06 single point with band energies (26 atoms, 12 k-points, bands at 1 k-point): 61 s on 16 vCPUs (Intel Xeon).", "Our DFT code, r²SCAN single point with band energies (26 atoms, 48 k-points, bands at 4 k-points): 13 s on 16 vCPUs (Intel Xeon).", "Our DFT code, r²SCAN DFPT Γ-point phonons, permittivity and Born charges with their ground state (26 atoms, 24 k-points, further k-points of its own for the field's response): 77 s on 16 vCPUs (Intel Xeon).", "pydefect, finite-size charge corrections, 14 runs: 2 to 3 s each on 4 vCPUs, summing to 32 s.", "Its runs, timed or not, include those on the perfect crystal, and the semilocal search for the defect's structures."]}}